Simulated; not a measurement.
{"formula": "RbMgTiF6", "space_group": "Imma", "property": "effective masses", "method": {"name": "r²SCAN+U without spin–orbit coupling or phonons, as the bare bands' conductivity masses, averaged over each edge's carriers at 300 K", "program": "The DFT code and BoltzTraP2 26.3.1"}, "notes": ["A carrier's mass is the harmonic mean over directions.", "The distance to the next band is the least at one k-point, among the states within 0.1 eV of the edge.", "A density-of-states mass is that of one band with both spins which would hold as many carriers.", "The moments are held in their order, which a real crystal may have lost at 300 K. Another order, even of nearly the same energy, can halve or double a heavy mass.", "Values are capped at 50 mₑ. A heavier mass is only rough, and the interpolation's noise can make it far too light.", "These masses can depend strongly on the U, and with the same U two codes differed by a quarter in one of our tests. Real carriers in such a crystal may hop as small polarons, which are left out.", "Coordinates of k are in the reciprocal axes of the conventional cell.", "The remaining notes are on the crystal's structure and ground state.", "In our tests on five chlorides and bromides, the gap in r²SCAN with a U was up to 1.5 eV too narrow. We have tested no fluoride, whose gap may be several eV too narrow.", "r²SCAN+U can choose the wrong magnetic order, or give one to a crystal that really has none.", "A U can give moments to a compound with one d electron that really has none, as it does the metal SrVO₃, and VO₂, whose ions really pair."], "caution": "Some of these results are doubtful; see the notes after them.", "structure": {"cell": {"a": 7.286, "b": 7.382, "c": 10.301}, "sites": [["Rb", "4e", 0, 0.25, 0.5968], ["Mg", "4c", 0.25, 0.25, 0.25], ["Ti", "4a", 0, 0, 0], ["F", "4e", 0, 0.25, 0.3123], ["F", "4e", 0, 0.25, 0.9204], ["F", "16j", 0.1994, 0.0571, 0.1198]], "relaxed_in": "r²SCAN+U (U = 1.4 eV on Ti)", "starting_structure": "a calculated one from the Alexandria database"}, "values": {"electron_mass_mₑ": 10, "electron_masses_by_direction_mₑ": {"along b": 3.5, "along c": "over 50", "along a": "over 50"}, "electron_density_of_states_mass_mₑ": 10, "effective_density_of_conduction_states_at_300_K_per_cm3": 8.1e+20, "conduction_bottom_at": "zone-boundary point k = (0, 0, 1)", "distance_to_the_next_conduction_band_of_its_spin_eV": 0.07, "distance_to_the_conduction_bottom_of_the_other_spin_eV": 0.63, "hole_mass_mₑ": 38, "hole_masses_by_direction_mₑ": {"along b": 14, "along c": "over 50", "along a": "over 50"}, "hole_density_of_states_mass_mₑ": 21, "effective_density_of_valence_states_at_300_K_per_cm3": 2.3e+21, "valence_top_at": "near k = (0.01, 0.59, 0.01)", "distance_to_the_next_valence_band_of_its_spin_eV": 0.0, "distance_to_the_valence_top_of_the_other_spin_eV": "over 3"}, "ground_state": {"method": "r²SCAN+U", "program": "dft", "energy_above_hull_meV_per_atom": 13, "magnetic_order": "ferromagnetic", "kind_of_order_is_decided_in_this_method": false}, "notes_on_the_results": {"notes": ["Electrons, whose edge lies at the zone-boundary point k = (0, 0, 1): 3.46 mₑ along b, 270 along c and 490 along a, with a harmonic mean of 10.2. Their density-of-states mass, that of one band with both spins which would hold as many carriers as all their valleys do, is 10.1 mₑ. At the edge's own wavevector, the next band of its spin lies 0.18 eV higher. Among the states within 0.1 eV of the edge, that vertical distance falls to about 0.07 eV. The other spin's edge lies about 0.63 eV higher.", "Holes, whose edge lies at a point near k = (0.01, 0.59, 0.01): 14.0 mₑ along b, 210 along c and 340 along a, with a harmonic mean of 38.0. Their density-of-states mass, that of one band with both spins which would hold as many carriers as all their valleys do, is 20.5 mₑ. At the edge's own wavevector, the next band of its spin lies 0.03 eV lower. Among the states within 0.1 eV of the edge, that vertical distance falls to zero. The other spin's edge lies about 3.88 eV lower.", "The remaining notes are on the crystal's structure and ground state.", "The magnetic order is undecided, since the lowest states are too close to rank with confidence."], "on_the_method": {"known_error": "We have no test on magnets or on bands as narrow as its electrons' and holes', whose masses depend strongly on the functional and the U, and whose real carriers often hop as small polarons."}}, "run_times": {"this_property": ["r²SCAN+U single point with band energies, 6 runs (18 atoms, 144 k-points, spin-polarised): from 12 s (bands at 1 k-point) to 54 s (bands at 320 k-points) on 16 vCPUs (Intel Xeon), summing to 3.7 min.", "BoltzTraP2, band interpolation and Boltzmann transport (18 atoms, 6 bands, 401 irreducible k-points): 4 s on 4 vCPUs (AMD EPYC).", "Together these used 59 vCPU-minutes."]}}